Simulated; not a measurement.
{"formula": "Tl2YInBr6", "space_group": "R3", "property": "orbital make-up of the electronic states", "method": {"name": "r²SCAN+rVV10, with Löwdin's projections of the states", "program": "our DFT code", "known_error": "In our tests on 61 crystals, our DFT code and VASP agreed within 0.05 eV on a centre and 1 point on a share nine times in ten, but another choice of orbitals often changes a share by 10 to 60% of itself, and typically moves a centre by 0.1 eV, or by 0.3 for an early metal's d and 0.7 for a metal's p."}, "notes": ["Our DFT code projects the states on free atoms' orbitals, made orthogonal by Löwdin's method, and our own script averages over energy, so counts and shares are approximate.", "A shell's centre is the mean energy of the middle 80% of its filled states, over all its element's atoms, and its marks are the means around their 10% and 90% points. Its count includes its share of the bonds, so a formally empty shell has one too.", "Energies are from the valence-band top, and states are counted down to −17 eV. A shell may have gaps between its marks, so its centre is a mean and needn't be a level. Weight in a distant band can pull a mark far out, and the centre too.", "The shares of the highest filled and the lowest empty state are means over any states that are degenerate with them. Those within 0.3 eV can differ, since a flatter band nearby can outweigh that state.", "The rest of the states lies in shells that aren't named, such as most elements' outer s, or in no orbital, as between the atoms. Most metals' empty p shells aren't projected on, so their neighbours' counts and shares take in part of that weight.", "The d shell of Y is wide enough to take in part of the neighbours' states, so its weight in the filled states can be too high.", "These states are calculated without spin–orbit coupling, which would split Br 4p, In 5p and Tl 6p.", "The remaining notes are on the crystal's structure and ground state.", "The gap of a halide in r²SCAN+rVV10 is typically 25 to 35% too narrow, by our tests.", "With spin–orbit coupling a gap in r²SCAN+rVV10 is usually too narrow, so it needn't be nearer the real one than the gap without."], "caution": "The crystal's structure or ground state is in some doubt; see the notes after the results.", "structure": {"cell": {"a": 8.26, "c": 17.996}, "sites": [["Tl", "3a", 0, 0, 0], ["Tl", "3a", 0, 0, 0.4738], ["Y", "3a", 0, 0, 0.7107], ["In", "3a", 0, 0, 0.229], ["Br", "9b", 0.021, 0.4104, 0.4575], ["Br", "9b", 0.0734, 0.6777, 0.2807]], "relaxed_in": "r²SCAN+rVV10", "starting_structure": "a calculated one from the Alexandria database"}, "values": {"filled_shells": {"Tl 6s": {"electrons_per_atom": 2.0, "centre_eV": -4.14, "lower_mark_eV": -5.2, "upper_mark_eV": -1.2}, "Tl 6p": {"electrons_per_atom": 0.7, "centre_eV": null, "lower_mark_eV": null, "upper_mark_eV": -1.8}, "Y 4d": {"electrons_per_atom": 1.7, "centre_eV": null, "lower_mark_eV": null, "upper_mark_eV": -1.5}, "In 5s": {"electrons_per_atom": 1.9, "centre_eV": -2.23, "lower_mark_eV": -4.6, "upper_mark_eV": -0.1}, "In 5p": {"electrons_per_atom": 0.8, "centre_eV": null, "lower_mark_eV": null, "upper_mark_eV": -1.9}, "Br 4p": {"electrons_per_atom": 5.4, "centre_eV": -2.31, "lower_mark_eV": -3.7, "upper_mark_eV": -1.3}}, "shares_within_0.3_eV_of_the_valence_band_top_percent": {"Br 4p": 49, "In 5s": 43, "Y 4d": 3, "Tl 6s": 1, "Tl 6p": 1, "the rest": 3}, "shares_within_0.3_eV_of_the_conduction_band_bottom_percent": {"Tl 6p": 38, "In 5p": 34, "Y 4d": 12, "Br 4p": 7, "Tl 6s": 1, "the rest": 8}, "shares_of_the_highest_filled_state_percent": {"Br 4p": 53, "In 5s": 42, "Tl 6s": 2, "Tl 6p": 1, "Y 4d": 1, "the rest": 2}, "shares_of_the_lowest_empty_state_percent": {"Tl 6p": 41, "In 5p": 32, "Y 4d": 9, "Br 4p": 7, "Tl 6s": 2, "the rest": 8}}, "ground_state": {"method": "r²SCAN+rVV10", "program": "our DFT code", "energy_above_hull_meV_per_atom": 63, "magnetic_order": "none"}, "notes_on_the_results": {"notes": ["Part of Tl 6p lies far down, among the s bands, which pull its lower mark down to −14.5 eV, and can pull its centre too, which comes out at −4.35 eV, so neither is given as a value.", "Part of Y 4d lies far down, among the s bands, which pull its lower mark down to −13.6 eV, and can pull its centre too, which comes out at −3.80 eV, so neither is given as a value.", "Part of In 5p lies far down, among the s bands, which pull its lower mark down to −14.5 eV, and can pull its centre too, which comes out at −4.87 eV, so neither is given as a value.", "The remaining notes are on the crystal's structure and ground state.", "The crystal's relaxation moved far from the starting structure."]}, "run_times": {"this_property": ["Our DFT code, r²SCAN+rVV10 single point with density of states (10 atoms, 4×4×4 k-mesh, 9×9×9 k-mesh for the density of states): 79 s on 16 vCPUs (Intel Xeon)."]}}